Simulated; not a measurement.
{"formula": "Ca[B(OH)4]2", "space_group": "P-1", "property": "band gap", "method": {"name": "HSE06, without phonons or spin–orbit coupling, but for the values that name the coupling", "program": "dft"}, "notes": ["Coordinates of k are in the reciprocal axes of the conventional cell."], "structure": {"cell": {"a": 5.625, "b": 7.656, "c": 7.851, "alpha": 64.62, "beta": 72.63, "gamma": 71.31}, "sites": [["Ca", "2i", 0.1526, 0.2331, 0.322], ["H", "2i", 0.0693, 0.7305, 0.9599], ["H", "2i", 0.1256, 0.7969, 0.2889], ["H", "2i", 0.1393, 0.3599, 0.7108], ["H", "2i", 0.3317, 0.4645, 0.45], ["H", "2i", 0.3733, 0.7915, 0.5758], ["H", "2i", 0.4111, 0.8466, 0.059], ["H", "2i", 0.4545, 0.3955, 0.0363], ["H", "2i", 0.4467, 0.0465, 0.7936], ["B", "2i", 0.1756, 0.9677, 0.7345], ["B", "2i", 0.4076, 0.4261, 0.7868], ["O", "2i", 0.0137, 0.139, 0.1183], ["O", "2i", 0.0608, 0.1815, 0.6642], ["O", "2i", 0.1947, 0.4788, 0.6891], ["O", "2i", 0.233, 0.9092, 0.5638], ["O", "2i", 0.3085, 0.4504, 0.9733], ["O", "2i", 0.4123, 0.9241, 0.8016], ["O", "2i", 0.4167, 0.4347, 0.3338], ["O", "2i", 0.4473, 0.7778, 0.1892]], "relaxed_in": "r²SCAN+rVV10", "starting_structure": "a calculated one from the Materials Project"}, "values": {"band_gap_eV": 7.74, "gap_type": "indirect", "valence_top_at": "zone-boundary point k = (0.5, 0, 0.5)", "conduction_bottom_at": "Γ", "least_direct_gap_eV": 7.83, "least_direct_gap_at": "Γ", "band_gap_with_spin_orbit_eV": 7.74}, "ground_state": {"method": "r²SCAN+rVV10", "program": "dft", "energy_above_hull_meV_per_atom": 19, "band_gap_eV": 6.36, "magnetic_order": "none"}, "notes_on_the_results": {"notes": ["Spin–orbit coupling doesn't change the gap in r²SCAN on this structure, and so is taken not to change HSE06's.", "The remaining notes are on the crystal's structure and ground state.", "Another structure of this formula, one from the Materials Project in space group P-1 too but with its atoms arranged differently, lies 15 meV per atom below the crystal."], "on_the_method": {"known_error": "In our tests on 19 crystals other than halides to which it gave over 6 eV, HSE06 missed the measured gap, mostly an edge of absorption, by 0.65 eV on average, and was usually too narrow."}}, "run_times": {"this_property": ["HSE06 single point with band energies (38 atoms, 24 k-points, bands at 4 k-points): 21 s on 16 vCPUs (AMD EPYC).", "r²SCAN single point, 2 runs (38 atoms): 4 s (36 k-points) and 18 s (160 k-points) on 16 vCPUs (AMD EPYC).", "r²SCAN single point with band energies, 2 runs (38 atoms, 36 k-points): 10 s (bands at 37 k-points) and 13 s (bands at 143 k-points) on 16 vCPUs (AMD EPYC).", "r²SCAN+SOC single point with band energies (38 atoms, 36 k-points, with a search for the band edges over many further k-points): 19 s on 16 vCPUs (AMD EPYC).", "Together these used 23 vCPU-minutes.", "Of these, the runs added for a study of the band edges with spin–orbit coupling (methods run: r²SCAN, r²SCAN+SOC) used 17 vCPU-minutes.", "A calculation may also rest on runs that weren't added for it."]}}